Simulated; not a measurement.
{"formula": "Sc2TiRh5B2", "space_group": "P4/mbm", "property": "electric field gradients and quadrupole couplings", "method": {"name": "r²SCAN", "program": "dft", "known_error": "In our tests on 74 crystals, 83 quadrupole couplings of various elements lay typically 10% from the measured ones, and within 25% four times in five, though small ones can be far off."}, "notes": ["The gradients are for atoms at rest. Vzz is the tensor's principal value of largest size. A coupling is the size of eQVzz/h, for the isotope's tabulated quadrupole moment Q (Stone, IAEA, INDC(NDS)-0833, 2021). A site's number counts its element's sites in the structure's order."], "caution": "Some of these results are doubtful; see the notes after them.", "values": {"sites": {"Sc": {"Vzz_1e21_V_per_m2": 1.23, "asymmetry": 0.88, "isotope": "45Sc", "quadrupole_coupling_size_MHz": 6.56, "highest_NQR_line_MHz": 1.29}, "Ti": {"Vzz_1e21_V_per_m2": -0.52, "asymmetry": 0.0, "isotope": "49Ti", "quadrupole_coupling_size_MHz": 3.11, "highest_NQR_line_MHz": 0.666}, "Rh1": {"Vzz_1e21_V_per_m2": -7.72, "asymmetry": 0.07}, "Rh2": {"Vzz_1e21_V_per_m2": 4.17, "asymmetry": 0.39}, "B": {"Vzz_1e21_V_per_m2": -0.26, "asymmetry": 0.27, "Vzz_axis": "along c", "isotope": "11B", "quadrupole_coupling_size_MHz": 0.256, "highest_NQR_line_MHz": 0.13}}}, "structure": {"cell": {"a": 9.279, "c": 3.109}, "sites": [["Sc", "4g", 0.1743, 0.6743, 0], ["Ti", "2a", 0, 0, 0], ["Rh", "2c", 0, 0.5, 0.5], ["Rh", "8j", 0.0712, 0.2175, 0.5], ["B", "4g", 0.3773, 0.8773, 0]], "relaxed_in": "r²SCAN", "starting_structure": "a calculated one from the Materials Cloud three-dimensional crystals database, as copied in the data set Massive Atomic Diversity"}, "ground_state": {"method": "r²SCAN", "program": "dft", "energy_above_hull_meV_per_atom": 0, "magnetic_order": "none"}, "notes_on_the_results": {"notes": ["By Löwdin's projections, B's p orbital along the axis of Vzz holds 0.87 electrons, and the two across it 0.88 each on average. These counts move charge from anions to cations, so they compare only between sites with like neighbours, and to about 0.03 electron. In our tests an imbalance of under 0.2 electron followed the gradient poorly.", "At Sc, Ti, Rh1 and Rh2, a coarser mesh of k-points may change the gradient by up to a quarter, or by 0.04 × 10²¹ V/m² where it is small.", "Where the asymmetry is near 1, Vzz's sign and axis say little."]}, "run_times": {"this_property": ["r²SCAN single point with electric field gradients, 2 runs (20 atoms): 12 s (324 k-points) and 19 s (700 k-points) on 16 vCPUs (AMD EPYC).", "r²SCAN single point (20 atoms, 324 k-points): 21 s on 16 vCPUs (AMD EPYC).", "Together these used 14 vCPU-minutes."]}}